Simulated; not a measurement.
{"formula": "SrGeSe2", "space_group": "C2/c", "property": "band gap", "method": {"name": "HSE06, without phonons or spin–orbit coupling, but for the values that name the coupling", "program": "dft", "known_error": "In our tests on 150 semiconductors to which it gave 1 to 4 eV, HSE06 missed the measured gap by 0.3 eV on average, and was up to about 1 eV too narrow in ionic ones."}, "notes": ["HSE06's band edges were sought on its k-mesh, at points where the ground state's bands lie at or near their edges, and where its own levels pointed to a narrower gap. So a place that symmetry doesn't fix is usually taken from those bands, and is only rough.", "Coordinates of k are in the reciprocal axes of the conventional cell."], "structure": {"cell": {"a": 8.542, "b": 8.801, "c": 7.221, "beta": 123.76}, "sites": [["Sr", "4e", 0, 0.1305, 0.25], ["Ge", "4e", 0, 0.5868, 0.25], ["Se", "8f", 0.2224, 0.3998, 0.2384]], "relaxed_in": "r²SCAN+rVV10", "starting_structure": "a calculated one from the Alexandria database"}, "values": {"band_gap_eV": 1.84, "gap_type": "indirect", "valence_top_at": "zone-boundary point k = (0, 1, 0)", "conduction_bottom_at": "near k = (0.96, 0, −0.58)", "least_direct_gap_eV": 1.94, "least_direct_gap_at": "near k = (0.05, 1, −0.23)", "band_gap_with_spin_orbit_eV": 1.83}, "ground_state": {"method": "r²SCAN+rVV10", "program": "dft", "energy_above_hull_meV_per_atom": 87, "band_gap_eV": 1.51, "magnetic_order": "none"}, "notes_on_the_results": {"notes": ["The gap with spin–orbit coupling is HSE06's, less the 0.01 eV that the coupling takes from the gap in r²SCAN on this structure.", "The remaining notes are on the crystal's structure and ground state.", "Another structure of this formula, one from OQMD in space group Pmc2_1, lies 45 meV per atom below the crystal."]}, "run_times": {"this_property": ["HSE06 single point with band energies (8 atoms, 45 k-points, bands at 6 k-points): 17 s on 16 vCPUs (AMD EPYC).", "r²SCAN single point, 2 runs (8 atoms): 6 s (45 k-points) and 18 s (180 k-points) on 4 vCPUs (AMD EPYC).", "r²SCAN single point with band energies, 4 runs (8 atoms, 45 k-points): from 9 s (bands at 20 k-points) to 17 s (bands at 107 k-points) on 4 vCPUs (AMD EPYC), summing to 47 s.", "r²SCAN+SOC single point with band energies (8 atoms, 45 k-points, with a search for the band edges over many further k-points): 18 s on 16 vCPUs (AMD EPYC).", "Together these used 14 vCPU-minutes.", "Of these, the runs added for a study of the band edges with spin–orbit coupling (methods run: r²SCAN, r²SCAN+SOC) used 9.5 vCPU-minutes.", "A calculation may also rest on runs that weren't added for it."]}}